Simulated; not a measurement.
{"formula": "Sc5Si2Te2", "space_group": "Cmce", "property": "Bader charges", "method": {"name": "r²SCAN, with Bader's analysis of the density", "program": "our DFT code", "known_error": "In our tests on over 100 crystals, our DFT code's and VASP's mean charges of an element differed by 0.01 e in the median, and by about 0.3 e at most, in perchlorates, where our DFT code's match a calculation with all the electrons."}, "notes": ["Sites are numbered by element in the order of the structure's list, and are given only where an element's atoms differ by 0.05 e or more.", "A Bader charge is not an oxidation state: in a salt it's usually smaller, and in an alloy it also counts how the atoms share the space.", "Our own script averages the atoms' charges, and gives any maximum of the density on a bond between two like atoms of a non-metal or metalloid to those atoms.", "Electrons between the atoms, as in an electride, count as an atom's unless the density has a maximum there.", "The values leave out spin–orbit coupling.", "The remaining notes are on the crystal's structure and ground state.", "r²SCAN can give a metal moments that are too large, or that the real one lacks, and can choose the wrong order."], "values": {"mean_charges_e": {"Sc": 1.43, "Si": -2.06, "Te": -1.52}, "charges_of_unlike_sites_e": {"Sc1": 1.34, "Sc2": 1.45}, "mean_basin_volumes_Å3": {"Sc": 12.3, "Si": 28.4, "Te": 37.2}}, "structure": {"cell": {"a": 14.37, "b": 7.334, "c": 7.324}, "sites": [["Sc", "4a", 0, 0, 0], ["Sc", "16g", 0.1217, 0.1647, 0.3331], ["Si", "8f", 0, 0.1297, 0.6278], ["Te", "8d", 0.2063, 0, 0]], "relaxed_in": "r²SCAN", "starting_structure": "a calculated one from the Alexandria database"}, "ground_state": {"method": "r²SCAN", "program": "our DFT code", "energy_above_hull_meV_per_atom": 1, "magnetic_order": "ferromagnetic"}, "run_times": {"this_property": ["Our DFT code, r²SCAN single point with Bader charges (18 atoms, 256 k-points, spin-polarised): 65 s on 16 vCPUs (AMD EPYC)."]}}